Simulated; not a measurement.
{"formula": "Cd2SnAs4", "space_group": "Pnma", "property": "orbital make-up of the electronic states", "method": {"name": "r²SCAN+rVV10, with Löwdin's projections of the states", "program": "our DFT code", "known_error": "In our tests on 61 crystals, our DFT code and VASP agreed within 0.05 eV on a centre and 1 point on a share nine times in ten, but another choice of orbitals often changes a share by 10 to 60% of itself, and typically moves a centre by 0.1 eV, or by 0.3 for an early metal's d and 0.7 for a metal's p."}, "notes": ["Our DFT code projects the states on free atoms' orbitals, made orthogonal by Löwdin's method, and our own script averages over energy, so counts and shares are approximate.", "A shell's centre is the mean energy of the middle 80% of its filled states, over all its element's atoms, and its marks are the means around their 10% and 90% points. Its count includes its share of the bonds, so a formally empty shell has one too.", "In our tests against measurement (in arXiv:1505.05245 and arXiv:2007.11150), r²SCAN put the d states of Zn and Cd 1.6 to 3.2 eV too high.", "Energies are from the valence-band top, and states are counted down to −17 eV. A shell may have gaps between its marks, so its centre is a mean and needn't be a level. Weight in a distant band can pull a mark far out, and the centre too.", "The shares of the highest filled and the lowest empty state are means over any states that are degenerate with them. Those within 0.3 eV can differ, since a flatter band nearby can outweigh that state.", "The rest of the states lies in shells that aren't named, such as most elements' outer s, or in no orbital, as between the atoms. Most metals' empty p shells aren't projected on, so their neighbours' counts and shares take in part of that weight.", "These states are calculated without spin–orbit coupling, which would split Sn 5p."], "caution": "The crystal's structure or ground state is in some doubt; see the notes after the results.", "structure": {"cell": {"a": 7.297, "b": 7.704, "c": 12.842}, "sites": [["Cd", "8d", 0.086, 0.0305, 0.1279], ["Sn", "4c", 0.4211, 0.25, 0.9152], ["As", "4c", 0.0731, 0.25, 0.961], ["As", "4c", 0.1136, 0.25, 0.4092], ["As", "8d", 0.0575, 0.523, 0.681]], "relaxed_in": "r²SCAN+rVV10", "starting_structure": "a guess, made by putting other elements into another crystal's structure, and relaxing or resizing it with learned potentials"}, "values": {"filled_shells": {"Cd 4d": {"electrons_per_atom": 10.0, "centre_eV": -8.94, "lower_mark_eV": -9.3, "upper_mark_eV": -8.6}, "Sn 5s": {"electrons_per_atom": 1.3, "centre_eV": -8.07, "lower_mark_eV": -12.3, "upper_mark_eV": -5.0}, "Sn 5p": {"electrons_per_atom": 2.3, "centre_eV": null, "lower_mark_eV": null, "upper_mark_eV": -1.6}, "As 4s": {"electrons_per_atom": 1.7, "centre_eV": -10.92, "lower_mark_eV": -13.4, "upper_mark_eV": -5.3}, "As 4p": {"electrons_per_atom": 3.8, "centre_eV": -3.07, "lower_mark_eV": -7.0, "upper_mark_eV": -1.1}}, "shares_within_0.3_eV_of_the_valence_band_top_percent": {"As 4p": 80, "Sn 5p": 5, "As 4s": 3, "Cd 4d": 2, "Sn 5s": 2, "the rest": 8}, "shares_within_0.3_eV_of_the_conduction_band_bottom_percent": {"As 4p": 39, "As 4s": 15, "Sn 5s": 11, "Sn 5p": 5, "Cd 4d": 1, "the rest": 28}, "shares_of_the_highest_filled_state_percent": {"As 4p": 78, "Sn 5p": 6, "As 4s": 3, "Sn 5s": 3, "Cd 4d": 2, "the rest": 8}, "shares_of_the_lowest_empty_state_percent": {"As 4p": 35, "As 4s": 23, "Sn 5s": 17, "Sn 5p": 3, "Cd 4d": 1, "the rest": 22}}, "ground_state": {"method": "r²SCAN+rVV10", "program": "our DFT code", "energy_above_hull_meV_per_atom": 15, "magnetic_order": "none"}, "notes_on_the_results": {"notes": ["Part of Sn 5p lies far down, among the s bands, which pull its lower mark down to −11.7 eV, and can pull its centre too, which comes out at −4.50 eV, so neither is given as a value.", "The remaining notes are on the crystal's structure and ground state.", "In r²SCAN+rVV10, a gap as narrow as this crystal's is often half the real one, or less."]}, "run_times": {"this_property": ["Our DFT code, r²SCAN+rVV10 single point with density of states (28 atoms, 48 k-points, 320-point k-mesh for the density of states): 2.4 min on 16 vCPUs (AMD EPYC)."]}}